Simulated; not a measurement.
{"formula": "C6H6N2O", "space_group": "P2_1/c", "property": "Bader charges", "method": {"name": "r²SCAN+rVV10, with Bader's analysis of the density", "program": "our DFT code", "known_error": "In our tests on over 100 crystals, our DFT code's and VASP's mean charges of an element differed by 0.01 e in the median, and by about 0.3 e at most, in perchlorates, where our DFT code's match a calculation with all the electrons."}, "notes": ["Sites are numbered by element in the order of the structure's list, and are given only where an element's atoms differ by 0.05 e or more.", "A Bader charge is not an oxidation state: in a salt it's usually smaller, and in an alloy it also counts how the atoms share the space.", "Our own script averages the atoms' charges, and gives any maximum of the density on a bond between two like atoms of a non-metal or metalloid to those atoms.", "The remaining notes are on the crystal's structure and ground state.", "In a crystal of molecules, the gap in r²SCAN+rVV10 was typically 35 to 45% narrower than by G₀W₀ in our tests."], "structure": {"cell": {"a": 3.745, "b": 15.433, "c": 9.282, "beta": 97.02}, "sites": [["C", "4e", 0.0154, 0.008, 0.2802], ["C", "4e", 0.0376, 0.1608, 0.8077], ["C", "4e", 0.1541, 0.6419, 0.827], ["C", "4e", 0.1671, 0.0174, 0.8522], ["C", "4e", 0.1729, 0.5559, 0.8715], ["C", "4e", 0.3331, 0.7082, 0.9285], ["H", "4e", 0.0294, 0.0757, 0.3115], ["H", "4e", 0.0744, 0.2271, 0.8457], ["H", "4e", 0.295, 0.5307, 0.4266], ["H", "4e", 0.3102, 0.5416, 0.9781], ["H", "4e", 0.3906, 0.7061, 0.2637], ["H", "4e", 0.4606, 0.1698, 0.059], ["O", "4e", 0.4064, 0.6899, 0.059], ["N", "4e", 0.1981, 0.1001, 0.8955], ["N", "4e", 0.4086, 0.7149, 0.3728]], "relaxed_in": "r²SCAN+rVV10", "starting_structure": "a measured one from the Crystallography Open Database"}, "values": {"mean_charges_e": {"C": 0.43, "H": 0.23, "O": -1.26, "N": -1.32}, "charges_of_unlike_sites_e": {"C1": -0.03, "C2": 0.55, "C3": -0.03, "C4": 0.54, "C5": -0.03, "C6": 1.55, "H1": 0.09, "H2": 0.11, "H3": 0.08, "H4": 0.09, "H5": 0.5, "H6": 0.49}, "mean_basin_volumes_Å3": {"C": 9.2, "H": 4.7, "O": 17.6, "N": 16.3}}, "ground_state": {"method": "r²SCAN+rVV10", "program": "our DFT code", "energy_above_hull_meV_per_atom": 178, "magnetic_order": "none"}, "run_times": {"this_property": ["Our DFT code, r²SCAN+rVV10 single point with Bader charges (60 atoms, 72 k-points): 24 s on 16 vCPUs (AMD EPYC)."]}}